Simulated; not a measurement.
{"formula": "HfV2MoO6", "space_group": "R3", "property": "surface energy and band edges", "of": {"face": "(1 1 -2 0)", "terminations": ["O, with O at 0.14 Å, O at 0.25 Å and HfV2Mo at 1.00 Å beneath it as cut", "O, with 2 O at 0.24 Å beneath it as cut"]}, "method": {"name": "r²SCAN+U (U = 1 eV on V and 2.7 eV on Mo) on a slab, with HSE06 for the band edges that are marked so", "program": "our DFT code", "known_error": "Magnets with a gap are untested, and on ten faces of other crystals ionisation energies were on average 0.8 eV too low in r²SCAN and 0.4 eV off in HSE06, and up to 1.7 and 1.1 too low. No slab in those tests had a U."}, "notes": ["The slab was started in the crystal's magnetic order, and no other was tried at the face.", "The band edges are the crystal's own, and leave out the face's states in the gap, which either side may hold.", "The moments are sizes, for each element's outermost atoms, however deep those lie. Each is within a sphere whose radius is about 0.4 of its atom's shortest bond, so a change in that bond at the face changes the value by that alone.", "The slab's two sides differ, so its energy and stress are their means, and any pair of numbers is in the order of the terminations.", "The slab is bare and stoichiometric. A learned potential (PET-OMat) chose its cut and starting positions, from which r²SCAN+U relaxed it, with its middle held. A reconstruction may have been missed.", "The values leave out spin–orbit coupling.", "The remaining notes are on the crystal's structure and ground state.", "In r²SCAN+U, our DFT code puts Mo₂O₃, of which our lists have no measured sample, 0.2 eV per Mo below a mixture of Mo and MoO₂, with the metal at its fitted energy. VASP, whose U acts on other orbitals, puts it 0.1 eV above. So the energy of a reaction in which trivalent Mo changes its valence is unsure by a few tenths of an eV per Mo, which can bear on the energy above the hull.", "The gap in r²SCAN+U may be too narrow, but a U on Mo or W can also open a gap in a crystal that is really a metal.", "r²SCAN+U can choose the wrong magnetic order, or give one to a crystal that really has none."], "caution": "Some of these results are doubtful; see the notes after them.", "structure": {"cell": {"a": 5.218, "c": 14.505}, "sites": [["Hf", "3a", 0, 0, 0], ["V", "3a", 0, 0, 0.198], ["V", "3a", 0, 0, 0.7017], ["Mo", "3a", 0, 0, 0.5042], ["O", "9b", 0.0013, 0.3029, 0.6045], ["O", "9b", 0.0321, 0.6807, 0.7655]], "relaxed_in": "r²SCAN+U (U = 1 eV on V and 2.7 eV on Mo)", "starting_structure": "a calculated one from the Alexandria database", "slab": {"atoms": 120, "thickness_A": 15.7, "surface_cell": {"a": 9.04, "b": 10.13, "gamma": 107.3}}}, "values": {"mean_surface_energy_J_per_m2": 1.69, "ionisation_energy_eV": [4.62, 4.66], "electron_affinity_eV": [3.68, 3.72], "ionisation_energy_hse06_eV": [5.05, 5.14], "electron_affinity_hse06_eV": [3.1, 3.19], "filled_surface_states_above_valence_top_eV": 0.28, "empty_surface_states_below_conduction_bottom_eV": 0.12, "mean_tensile_surface_stress_averaged_over_directions_N_per_m": 0.8, "outer_atoms_move_out_from_slab_middle_A": [{"O": -0.12}, {"O": -0.16}], "moment_within_spheres_of_topmost_atoms_μB": [{"Mo": 1.54, "V": {"least": 1.39, "greatest": 2.13}}, {"Mo": 1.61, "V": {"least": 1.37, "greatest": 2.13}}], "their_moment_within_spheres_in_the_crystal_μB": [{"Mo": 1.72, "V": {"least": 1.57, "greatest": 2.1}}, {"Mo": 1.72, "V": {"least": 1.57, "greatest": 2.1}}]}, "ground_state": {"method": "r²SCAN+U", "program": "our DFT code", "energy_above_hull_meV_per_atom": 65, "magnetic_order": "antiferromagnetic"}, "notes_on_the_results": {"notes": ["Those differ slightly, which adds to the error of any difference between the runs, and can by itself fail a check.", "In HSE06 the crystal and the slab may have their open shells in different states, so its band edges are less sure.", "The cut breaks 9.2 V–O (1.98 to 2.16 Å), 4.6 Hf–O (2.03 to 2.16 Å) and 4.6 Mo–O (2.13 to 2.15 Å) bonds per nm², for the two new faces together.", "In the slab's middle, the orbitals that have a U started from the crystal's own filling. Near its faces they went on from a thinner slab's, which had started from that too. The free atoms were slightly shaken. Some or all of the outer V ions ended in another filling than the crystal's. The outer ions' other fillings weren't searched, and one may lie lower.", "The remaining notes are on the crystal's structure and ground state.", "The crystal's relaxation began in space group P1 with 10 atoms in the primitive cell, and ended within 0.03 Å of the higher symmetry of space group R3.", "The lowest calculated mixture of competing phases rests on the fitted energy of Mo, with which that metal's compounds are usually off by 0.1 eV for each of its atoms, and seldom by over 0.3. Alloys and other metal-rich compounds of Mo are left out in r²SCAN+U, and one of them might lower the mixture."]}, "run_times": {"this_property": ["The learned potential PET-OMat, first guess at the structure, which DFT may not use (20 atoms): 9 s on 4 vCPUs (AMD EPYC).", "The learned potential PET-OMat, screening and relaxations of candidate slabs, 8 runs: from 7 s (at most 96 atoms) to 6.3 min (at most 196 atoms, 7 faces) on 16 vCPUs, summing to 15 min.", "Our DFT code, r²SCAN+U single point (60 atoms, 36 k-points, spin-polarised, cell with vacuum): 24 min on 16 vCPUs (AMD EPYC).", "Our DFT code, r²SCAN+U single point (60 atoms, 121 k-points, spin-polarised, cell with vacuum): 44 min on 32 vCPUs (Intel Xeon).", "Our DFT code, r²SCAN+U single point, 24 runs (spin-polarised): from 17 s (20 atoms, 156 k-points) to 57 min (160 atoms, 12 k-points, cell with vacuum) on 16 vCPUs, summing to 4.4 h.", "Our DFT code, r²SCAN+U single point, 8 runs (spin-polarised, cell with vacuum): from 13 min (100 atoms, 66 k-points) to 1.8 h (160 atoms, 44 k-points) on 32 vCPUs, summing to 5.9 h.", "Our DFT code, r²SCAN+U relaxation in a fixed cell, 6 runs (spin-polarised): from 2.5 min (20 atoms, 156 k-points, 7 steps) to 58 min (100 atoms, 10 k-points, cell with vacuum, 20 steps) on 16 vCPUs, summing to 1.9 h.", "Our DFT code, r²SCAN+U relaxation in a fixed cell, 4 runs (spin-polarised): from 8.8 min (20 atoms, 1,188 k-points, 6 steps) to 76 min (160 atoms, 21 k-points, cell with vacuum, 11 steps) on 32 vCPUs (Intel Xeon), summing to 2.6 h.", "Our DFT code, r²SCAN+U single point with band energies, 3 runs (spin-polarised): from 14 s (20 atoms, 98 k-points, bands at 1 k-point) to 43 min (160 atoms, 12 k-points, bands at 22 k-points, cell with vacuum) on 16 vCPUs, summing to 51 min.", "Our DFT code, r²SCAN+U single point with band energies (20 atoms, 32 k-points, bands at 1 k-point, spin-polarised): 10 s on 4 vCPUs (AMD EPYC).", "Our DFT code, r²SCAN+U single point with band energies (160 atoms, 44 k-points, bands at 22 k-points, spin-polarised, cell with vacuum): 64 min on 32 vCPUs (Intel Xeon).", "Our DFT code, HSE06 single point with band energies (20 atoms, 32 k-points, bands at 2 k-points, spin-polarised): 73 s on 16 vCPUs (AMD EPYC).", "Our DFT code, HSE06 single point (80 atoms, 4 k-points, spin-polarised, cell with vacuum): 2.5 h on 32 vCPUs (Intel Xeon).", "Together these used 534 vCPU-hours.", "These runs were for 9 cuts of its faces together."]}}